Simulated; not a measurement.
{"formula": "NiFe2Br6Cl2", "space_group": "P-3", "property": "band gap", "method": {"name": "HSE06, without phonons or spin–orbit coupling", "program": "dft", "known_error": "In our tests on 44 magnetic insulators of 3d metals, HSE06 missed the measured gap, mostly an edge of absorption, by 0.7 eV on average, and was usually too wide."}, "notes": ["The least direct gap is taken within one spin.", "HSE06's band edges were sought on its k-mesh, at points where the ground state's bands lie at or near their edges, and where its own levels pointed to a narrower gap. So a place that symmetry doesn't fix is usually taken from those bands, and is only rough.", "Excitations within a partly filled d shell can absorb light far below this gap.", "Coordinates of k are in the reciprocal axes of the conventional cell.", "The remaining notes are on the crystal's structure and ground state.", "r²SCAN+U+rVV10 can choose the wrong magnetic order, or give one to a crystal that really has none."], "values": {"band_gap_eV": 2.62, "gap_type": "between opposite spins", "valence_top_at": "Γ", "conduction_bottom_at": "near k = (0.33, 0.33, 0.33)", "least_direct_gap_eV": 2.9, "least_direct_gap_at": "near k = (0.33, 0.33, 0.33)", "sizes_of_the_largest_moments_within_atomic_spheres_μB": {"Fe": 3.83, "Ni": 1.6, "Cl": 0.2}}, "structure": {"cell": {"a": 6.486, "c": 8.924}, "sites": [["Ni", "1a", 0, 0, 0], ["Fe", "2d", "1/3", "2/3", 0.2539], ["Br", "6g", -0.0103, 0.313, 0.1687], ["Cl", "2d", "1/3", "2/3", 0.4938]], "relaxed_in": "r²SCAN+U+rVV10 (U = 2.4 eV on Ni and 2.5 eV on Fe)", "starting_structure": "a calculated one from the Alexandria database"}, "ground_state": {"method": "r²SCAN+U+rVV10", "program": "dft", "energy_above_hull_meV_per_atom": 98, "band_gap_eV": 1.93, "magnetic_order": "ferrimagnetic"}, "notes_on_the_results": {"notes": ["The valence top is in the majority spin, and the conduction bottom in the other."]}, "run_times": {"this_property": ["HSE06 single point with band energies (11 atoms, 24 k-points, bands at 1 k-point, spin-polarised): 48 s on 16 vCPUs (Intel Xeon)."]}}